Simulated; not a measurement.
{"formula": "MgV2O6", "space_group": "C2/m", "property": "refractive index and optical absorption", "method": {"name": "r²SCAN by independent particles, moved to HSE06's gap, without excitons, local fields, phonons or spin–orbit coupling", "program": "dft", "known_error": "In our tests on 54 crystals with direct gaps over 1.2 eV, it missed the refractive index measured below the gap by 3% on average, while Abbe numbers were about a quarter too high, and absorption near the edge was often only half the measured."}, "notes": ["The onsets share the error of HSE06's gap. In our tests on 35 oxides of early transition metals to which it gave over 4 eV, HSE06's gap was always wider than the measured one, mostly an edge of absorption, by 1.0 eV on average.", "Coordinates of k are in the reciprocal axes of the conventional cell.", "The remaining notes are on the crystal's structure and ground state.", "A real form can lie above another if it is made at high pressure or temperature. DFT can also misrank two forms, as r²SCAN puts rutile above anatase, and hcp Co above bcc.", "In our tests on thirteen oxides of pentavalent V, the gap in r²SCAN was from 13% narrower than the measured one to 30% wider, and more often wider."], "caution": "The crystal's structure or ground state is in some doubt; see the notes after the results.", "structure": {"cell": {"a": 9.326, "b": 3.44, "c": 6.784, "beta": 111.57}, "sites": [["Mg", "2a", 0, 0, 0], ["V", "4i", 0.1952, 0, 0.6596], ["O", "4i", 0.0417, 0, 0.7267], ["O", "4i", 0.3085, 0, 0.4364], ["O", "4i", 0.3489, 0, 0.8854]], "relaxed_in": "r²SCAN", "starting_structure": "a measured one from the Crystallography Open Database"}, "values": {"refractive_index_at_long_wavelengths": 2.21, "electronic_permittivity": 4.89, "refractive_index_at_589_nm": 2.3, "refractive_index_at_589_nm_by_polarisation": {"nearly perpendicular to the ab plane": 2.17, "along b": 2.28, "at 6° from a": 2.45}, "birefringence_at_long_wavelengths": 0.244, "birefringence_at_589_nm": 0.278, "abbe_number": 18, "onset_of_direct_absorption_at_1_per_μm_eV": 4.17, "onset_above_band_gap_eV": 0.02, "onset_of_direct_absorption_at_10_per_μm_eV": 4.38, "direct_absorption_at_589_nm_per_μm": 0, "efficiency_of_an_ideal_solar_cell_0.5_μm_thick_by_direct_absorption_percent": 0.0}, "ground_state": {"method": "r²SCAN", "program": "dft", "energy_above_hull_meV_per_atom": 13, "magnetic_order": "none"}, "notes_on_the_results": {"notes": ["Every transition is moved up by 1.16 eV, which makes the least direct gap 4.17 eV, as in HSE06. That is also its band gap, to within 0.02 eV.", "The transition across r²SCAN's least direct gap, at a point near k = (0.51, 0.4, −0.58), is weak: its Kane energy 2|p|²/m is 0.27 eV, as a mean over polarisations. The first transition at that point whose mean Kane energy is 1 eV or more lies 0.45 eV higher.", "Some polarisation reaches 1 per μm at 4.17 eV, and at 4.35 eV all of them do, a spread of 0.18 eV.", "Up to 11 eV, the mean ε₂, smoothed, has peaks of 8.9 at 5.2 eV and 6.4 at 8.2 eV.", "The remaining notes are on the crystal's structure and ground state.", "The crystal lies 13 meV per atom above another structure of this formula, one built by analogy with a form of NiV₂O₆, in space group C2/c."]}, "run_times": {"this_property": ["HSE06 single point with band energies (9 atoms, 108 k-points, bands at 6 k-points): 60 s on 16 vCPUs (AMD EPYC).", "r²SCAN single point with independent-particle optics, 2 runs (9 atoms, 180 k-points): 10 s (1 k-point for the optics, 24 empty bands) and 5.6 min (35 empty bands) on 4 vCPUs.", "Together these used 39 vCPU-minutes."]}}